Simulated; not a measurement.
{"formula": "Hf2Ni2Ga", "space_group": "P4/mbm", "property": "plasma frequency and Fermi velocity", "method": {"name": "r²SCAN", "program": "The DFT code and BoltzTraP2 26.3.1", "known_error": "In our tests on 28 metals, its plasma frequencies missed the measured ones by 13% in the median and were mostly too high, most of all in the magnets Fe and FeSn, at 1.7 and 2.6 times the measured."}, "notes": ["BoltzTraP2 interpolated the bands from 336 irreducible k-points. The sums over the Fermi surface are at 300 K, without spin–orbit coupling. The plasma frequency is Drude's, unscreened. All electrons are taken to have one mean free path λ, which isn't calculated. Correlations that make electrons heavier are left out."], "values": {"plasma_frequency_eV": 3.9, "rms_fermi_velocity_1e5_m_per_s": 4.15, "resistivity_times_mean_free_path_1e-16_ohm_m2": 14.6, "lowest_plasma_frequency_eV": 2.5, "highest_plasma_frequency_eV": 5.74, "resistivity_times_mean_free_path_along_best_axis_1e-16_ohm_m2": 7.32, "resistivity_times_mean_free_path_along_worst_axis_1e-16_ohm_m2": 29.0}, "structure": {"cell": {"a": 6.908, "c": 3.282}, "sites": [["Hf", "4g", 0.1712, 0.6712, 0], ["Ni", "4h", 0.3734, 0.8734, 0.5], ["Ga", "2b", 0, 0, 0.5]], "relaxed_in": "r²SCAN", "starting_structure": "a calculated one from the Open Quantum Materials Database"}, "ground_state": {"method": "r²SCAN", "program": "dft", "energy_above_hull_meV_per_atom": 33, "magnetic_order": "none"}, "notes_on_the_results": {"notes": ["The plasma frequency is 2.50 eV in the ab plane and 5.74 along c, with a root mean square of 3.90. On their own k-mesh, these sums have 0.53 states per eV and atom at the Fermi level.", "The resistivity times λ is 29.0 × 10⁻¹⁶ Ω m² in the ab plane and 7.32 along c, with a harmonic mean of 14.6."]}, "run_times": {"this_property": ["r²SCAN single point with band energies (10 atoms, 256 k-points, bands at 60 k-points): 21 s on 4 vCPUs (AMD EPYC).", "r²SCAN single point with band energies, 4 runs (10 atoms, 256 k-points): from 11 s (bands at 140 k-points) to 19 s (bands at 320 k-points) on 16 vCPUs (AMD EPYC), summing to 62 s.", "BoltzTraP2, band interpolation and Boltzmann transport, 3 runs (10 atoms, 9 bands): from 3 s (60 irreducible k-points) to 5 s (336 irreducible k-points) on 4 vCPUs (AMD EPYC), summing to 11 s.", "Together these used 19 vCPU-minutes."]}}